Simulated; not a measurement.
{"material": "amorphous SiO₂/largely crystalline HfO₂ with an oxide layer of 75% Ti and 25% Ge", "family": "dipole layers between amorphous silica and largely crystalline hafnia", "design": {"dopant": "Ti", "codopant": "Ge", "share": 25}, "added_cations_1e14_per_cm2": {"Ge": 1.81, "Ti": 5.44}, "method": "Learned potentials made this structure. NEP89 quenched the two films, and PET-MAD relaxed them, and then, with every mass set to 25 u, melted the middle of the stack at 5000 K, held it at 3200 K for 4.5 ps, cooled it to 1400 K in 9 ps and then to 100 K, and relaxed it. r²SCAN at 500 eV (PAW, Γ point, dipole correction) then relaxed it for up to 12 steps, towards 0.12 eV/Å. Atoms tagged 0 stayed where the potentials put them, and those tagged 2 moved as one body. The undoped stacks' and crystalline oxides' values were calculated beforehand in the DFT code, with the same PAW files. A threshold shift is the vacuum step of a blank, which is the same stack with a layer of HfO₂, less this stack's.", "check_against_measurements": "This method missed its check: for six elements, differences between mean shifts were 0.32 V off, where 0.25 was allowed and predicting no change gives 0.44. That supports a large change's direction, and not its size. The other quantities are unchecked. No measured shift was compared for Ge. Measured with Ti alone, in other stacks: about +0.25 V for 1 nm of its oxide (Maeng et al., Applied Physics Letters 96, 082905, 2010).", "limits": "There is no silicon channel, gate metal or fixed charge, and the layer was put at the interface by hand. The potentials have no explicit long-range electrostatics. PET-MAD's energies favour large dipoles more than r²SCAN's do, so it probably exaggerates differences between layers. The slab's free faces can set its gap. The melt's height is fixed by an assumed volume for each oxide, which the added thickness mostly repeats.", "note": "This is one small glass. Its step scatters from glass to glass by 0.6 to 1.2 V, depending on the layer, so only the mean of many is a prediction. A state's shares are as the DFT code divides it among the atoms, and another division would give other shares.", "zero_of_the_shifts": "The blank only adds HfO₂ to HfO₂, which should shift nothing, yet its vacuum step lies 0.26 ± 0.05 V from that of the stack with no layer, for an unknown cause. So the zero of these shifts is unsure by about that much, and those from the blank were mostly more negative than the measured ones. This layer's mean shift is negative from the blank and positive from the stack with no layer, so the calculation doesn't show which way it moves a threshold.", "threshold_shift_of_all_cells_V": {"mean": -0.078, "standard_error": 0.054, "cells": 124, "mean_from_the_stack_with_no_layer": 0.187}, "r2SCAN": {"vacuum_step_hafnia_less_silica_eV": 0.303, "slab_gap_eV": 3.029, "highest_filled_state_shares": {"Si": 0.0, "O": 0.94, "Hf": 0.05, "Ge": 0.0, "Ti": 0.01}, "lowest_empty_state_shares": {"Si": 0.01, "O": 0.19, "Hf": 0.04, "Ge": 0.0, "Ti": 0.76}, "threshold_shift_V": -0.699, "largest_force_left_eV_per_angstrom": 0.097, "dopants": {"Ge": {"effective_coordination_number": 3.98, "oxygen_bond_angstrom": 1.749, "share_of_its_oxygens_on_Si": 0.57, "share_of_its_oxygens_on_Hf": 0.29}, "Ti": {"effective_coordination_number": 4.64, "oxygen_bond_angstrom": 1.879, "share_of_its_oxygens_on_Si": 0.21, "share_of_its_oxygens_on_Hf": 0.79}}, "Si_O_Si_bridges": 40, "oxygens_on_one_Si": 16, "O_O_bonds": 0}, "structure_from_the_learned_potentials": {"cell_angstrom": [10.5, 10.5, 30.0], "elements": "Si O O Si Si Si Si O O Si Si O Si O O O O O O Si O O Si O O O O Si O Si O Si O O O O O O Si O O O Si O Si O Si Si O Si O Si Si O O Si O O O O O O O Si O Si O O O O O O O O O O Hf O O O O O O Hf Hf O Hf Hf Hf Hf O Hf O O Hf Hf Hf O O O O O O Hf Hf O O O O O O O Hf O O Hf O O O O O Hf O Hf O O O O O O O Hf O Hf O Hf Hf O O O Hf O Hf Hf Ge O Ge Ti O O Ti O Ti O O O O Ti O O O O Ti O O Ti O O", "tags": "111001111100101010001101100110101000101010111000011100101001101101110101111211211211111112111211211121221121112122111221211122121221121121112211111111111111111111111111", "positions_angstrom": [[6.35, 3.015, 13.862], [4.591, 7.003, 13.466], [3.238, 8.956, 12.04], [3.596, 3.694, 6.58], [5.059, 10.08, 8.4], [7.958, 4.602, 11.877], [0.863, 5.467, 15.566], [9.8, 1.95, 11.975], [1.398, 0.529, 11.356], [9.178, 8.401, 12.345], [6.963, 6.134, 8.167], [6.933, 4.547, 8.458], [10.266, 0.558, 11.261], [4.485, 0.013, 5.19], [1.816, 5.17, 14.295], [4.47, 0.942, 7.704], [9.521, 5.103, 11.949], [0.477, 1.61, 7.847], [4.698, 9.013, 7.252], [1.615, 8.083, 7.039], [6.062, 0.271, 16.415], [10.169, 7.578, 11.34], [4.222, 6.594, 6.533], [10.064, 5.862, 9.342], [7.977, 3.586, 10.659], [10.227, 4.294, 7.189], [6.672, 10.283, 8.566], [4.462, 9.026, 10.998], [4.222, 5.539, 15.887], [5.058, 1.201, 6.186], [5.956, 7.54, 16.5], [3.952, 9.093, 5.788], [9.956, 0.168, 9.697], [4.401, 7.62, 5.252], [2.312, 8.982, 5.83], [0.42, 6.954, 6.966], [3.652, 4.353, 10.496], [8.428, 6.353, 7.465], [4.227, 3.116, 9.572], [5.656, 6.439, 7.275], [9.605, 9.936, 12.211], [4.059, 3.789, 8.128], [2.508, 1.67, 11.463], [3.294, 1.858, 10.034], [7.17, 3.232, 9.329], [4.502, 2.638, 5.736], [7.608, 0.792, 7.668], [0.862, 3.185, 7.664], [8.03, 2.126, 8.539], [6.706, 7.183, 11.014], [6.373, 1.693, 12.917], [10.402, 6.074, 10.897], [9.959, 5.845, 7.705], [2.048, 3.235, 6.564], [7.658, 8.206, 11.794], [10.395, 0.1, 8.101], [7.136, 7.04, 9.476], [1.39, 3.783, 9.091], [3.802, 5.15, 5.932], [4.061, 9.586, 9.556], [3.566, 1.412, 12.645], [8.996, 0.065, 7.238], [1.747, 3.118, 11.699], [5.587, 5.976, 16.626], [0.916, 9.347, 7.84], [2.026, 4.233, 10.529], [5.74, 2.66, 9.823], [5.161, 7.586, 10.922], [6.688, 1.162, 6.352], [1.44, 5.624, 11.083], [2.917, 7.122, 7.448], [6.849, 5.734, 11.732], [3.738, 10.369, 20.659], [1.67, 3.412, 20.064], [9.128, 7.512, 20.985], [6.822, 0.238, 24.81], [7.815, 2.804, 18.991], [6.661, 1.447, 20.0], [8.752, 6.014, 23.17], [5.281, 5.543, 18.169], [3.854, 9.125, 16.585], [10.016, 3.974, 22.429], [5.072, 3.934, 13.552], [9.966, 3.015, 13.648], [9.595, 8.554, 15.71], [3.606, 2.967, 17.98], [2.02, 8.518, 16.658], [5.559, 6.714, 20.081], [0.232, 2.366, 21.435], [5.35, 5.814, 23.68], [8.274, 9.954, 15.428], [5.752, 2.308, 21.774], [2.006, 9.945, 18.366], [3.663, 9.406, 23.638], [5.878, 10.104, 20.032], [10.411, 5.977, 21.775], [7.689, 7.592, 22.464], [4.104, 2.514, 20.491], [1.166, 1.703, 17.643], [9.332, 7.885, 13.849], [6.734, 4.816, 24.654], [0.829, 10.018, 15.744], [0.454, 7.515, 22.934], [5.582, 9.857, 23.62], [2.762, 8.54, 19.725], [6.514, 8.435, 20.967], [7.496, 2.681, 22.721], [6.239, 6.094, 21.897], [6.387, 3.884, 20.191], [3.739, 7.584, 21.295], [2.074, 2.477, 22.555], [1.082, 8.231, 20.553], [2.826, 0.549, 22.383], [6.148, 7.885, 23.79], [8.66, 4.295, 17.889], [8.562, 8.14, 19.008], [3.696, 5.133, 19.946], [6.468, 0.27, 22.003], [4.708, 4.101, 22.657], [4.603, 0.584, 18.356], [3.596, 6.546, 24.182], [2.987, 4.062, 21.651], [1.309, 4.762, 16.947], [10.306, 0.417, 18.702], [8.631, 9.272, 23.081], [9.975, 0.806, 22.525], [7.082, 9.431, 18.499], [8.987, 2.401, 24.76], [2.343, 7.155, 18.247], [1.923, 5.64, 22.148], [4.543, 1.292, 23.207], [1.768, 5.16, 18.822], [2.457, 8.139, 14.687], [8.264, 0.93, 23.641], [9.3, 9.871, 20.083], [10.282, 9.259, 21.818], [8.389, 4.057, 23.855], [1.265, 0.808, 20.42], [0.19, 5.666, 19.773], [6.103, 2.916, 17.797], [2.546, 7.673, 22.938], [1.541, 9.604, 22.686], [2.811, 1.401, 19.102], [3.791, 5.343, 14.035], [5.085, 0.555, 12.84], [8.888, 2.016, 14.847], [3.767, 8.535, 13.694], [4.935, 1.718, 16.836], [9.534, 2.168, 19.847], [7.295, 6.649, 19.21], [4.922, 3.843, 19.007], [9.978, 9.108, 17.738], [5.483, 9.119, 17.233], [1.044, 2.314, 14.552], [8.695, 7.114, 16.924], [6.333, 2.436, 15.365], [4.822, 8.407, 18.993], [1.587, 1.253, 15.887], [3.384, 1.405, 15.856], [7.742, 3.825, 13.306], [5.563, 10.125, 11.462], [9.866, 4.834, 15.15], [7.806, 1.066, 15.97], [4.855, 9.869, 14.107], [8.626, 1.298, 17.628], [8.541, 5.331, 16.507], [0.647, 7.054, 15.934], [6.838, 5.194, 15.929]]}, "structure_after_r2SCAN": {"cell_angstrom": [10.5, 10.5, 30.0], "elements": "Si O O Si Si Si Si O O Si Si O Si O O O O O O Si O O Si O O O O Si O Si O Si O O O O O O Si O O O Si O Si O Si Si O Si O Si Si O O Si O O O O O O O Si O Si O O O O O O O O O O Hf O O O O O O Hf Hf O Hf Hf Hf Hf O Hf O O Hf Hf Hf O O O O O O Hf Hf O O O O O O O Hf O O Hf O O O O O Hf O Hf O O O O O O O Hf O Hf O Hf Hf O O O Hf O Hf Hf Ge O Ge Ti O O Ti O Ti O O O O Ti O O O O Ti O O Ti O O", "tags": "111001111100101010001101100110101000101010111000011100101001101101110101111211211211111112111211211121221121112122111221211122121221121121112211111111111111111111111111", "positions_angstrom": [[6.462, 3.065, 13.922], [5.205, 7.1, 13.528], [3.447, 8.94, 12.184], [3.596, 3.694, 6.58], [5.059, 10.08, 8.4], [8.038, 4.55, 11.892], [1.147, 5.337, 15.623], [9.869, 1.912, 12.042], [1.441, 0.486, 11.366], [9.271, 8.359, 12.407], [6.963, 6.134, 8.167], [6.933, 4.547, 8.458], [10.302, 0.532, 11.285], [4.485, 0.013, 5.19], [2.141, 5.013, 14.404], [4.47, 0.942, 7.704], [9.574, 5.114, 11.92], [0.477, 1.61, 7.847], [4.698, 9.013, 7.252], [1.615, 8.083, 7.039], [6.378, 0.172, 16.462], [10.266, 7.582, 11.366], [4.222, 6.594, 6.533], [10.087, 5.889, 9.335], [8.036, 3.534, 10.664], [10.227, 4.294, 7.189], [6.672, 10.283, 8.566], [4.573, 9.041, 11.036], [4.528, 5.627, 16.027], [5.058, 1.201, 6.186], [6.405, 7.444, 16.703], [3.952, 9.093, 5.788], [9.985, 0.175, 9.708], [4.401, 7.62, 5.252], [2.312, 8.982, 5.83], [0.42, 6.954, 6.966], [3.668, 4.328, 10.5], [8.428, 6.353, 7.465], [4.238, 3.105, 9.568], [5.656, 6.439, 7.275], [9.624, 9.909, 12.218], [4.059, 3.789, 8.128], [2.534, 1.648, 11.45], [3.3, 1.845, 10.01], [7.189, 3.236, 9.345], [4.502, 2.638, 5.736], [7.608, 0.792, 7.668], [0.862, 3.185, 7.664], [8.03, 2.126, 8.539], [6.772, 7.124, 11.049], [6.402, 1.839, 12.854], [10.451, 6.082, 10.888], [9.959, 5.845, 7.705], [2.048, 3.235, 6.564], [7.754, 8.088, 11.872], [10.395, 0.1, 8.101], [7.172, 7.018, 9.488], [1.39, 3.783, 9.091], [3.802, 5.15, 5.932], [4.11, 9.587, 9.599], [3.623, 1.427, 12.61], [8.996, 0.065, 7.238], [1.749, 3.086, 11.688], [5.93, 5.904, 16.775], [0.916, 9.347, 7.84], [2.043, 4.213, 10.532], [5.753, 2.662, 9.818], [5.248, 7.595, 10.914], [6.688, 1.162, 6.352], [1.484, 5.618, 11.065], [2.917, 7.122, 7.448], [6.89, 5.638, 11.684], [3.974, 10.23, 20.716], [1.826, 3.386, 20.206], [9.403, 7.423, 21.084], [7.086, 0.128, 24.887], [8.0, 2.782, 19.085], [6.906, 1.372, 20.089], [9.016, 5.904, 23.247], [5.588, 5.412, 18.288], [4.296, 8.95, 16.446], [10.28, 3.864, 22.506], [5.232, 4.074, 13.727], [10.175, 2.956, 13.72], [9.973, 8.475, 15.79], [3.845, 2.75, 18.047], [2.502, 8.285, 16.683], [5.872, 6.582, 20.167], [0.496, 2.273, 21.521], [5.614, 5.704, 23.756], [8.729, 9.98, 15.51], [6.001, 2.214, 21.861], [2.572, 9.697, 18.319], [3.927, 9.296, 23.715], [6.172, 9.993, 20.121], [10.668, 5.872, 21.872], [7.953, 7.482, 22.541], [4.328, 2.377, 20.554], [1.403, 1.396, 17.67], [9.517, 7.883, 13.918], [6.998, 4.706, 24.731], [1.286, 9.708, 15.718], [0.718, 7.405, 23.011], [5.846, 9.747, 23.696], [3.056, 8.354, 19.799], [6.737, 8.323, 21.083], [7.76, 2.571, 22.797], [6.529, 5.963, 21.977], [6.583, 3.812, 20.27], [4.017, 7.429, 21.377], [2.338, 2.368, 22.632], [1.344, 8.182, 20.598], [3.09, 0.439, 22.459], [6.412, 7.775, 23.867], [8.943, 4.215, 17.975], [8.918, 8.029, 19.081], [3.905, 4.987, 19.988], [6.732, 0.16, 22.08], [4.972, 3.991, 22.734], [4.967, 0.411, 18.389], [3.86, 6.436, 24.259], [3.236, 3.951, 21.724], [1.491, 4.629, 17.036], [10.378, 0.452, 18.808], [8.895, 9.162, 23.158], [10.239, 0.696, 22.602], [7.406, 9.328, 18.618], [9.251, 2.292, 24.836], [2.644, 6.976, 18.316], [2.187, 5.53, 22.224], [4.807, 1.182, 23.283], [1.951, 5.041, 18.914], [2.991, 7.682, 14.683], [8.528, 0.82, 23.717], [9.54, 9.778, 20.181], [10.539, 9.164, 21.909], [8.652, 3.947, 23.932], [1.49, 0.721, 20.388], [0.405, 5.664, 19.827], [6.327, 2.822, 17.855], [2.81, 7.563, 23.014], [1.805, 9.494, 22.763], [3.102, 1.102, 19.09], [4.062, 5.598, 14.173], [5.176, 0.64, 12.8], [9.024, 2.111, 14.946], [4.202, 8.518, 13.767], [5.211, 1.617, 16.865], [9.706, 2.13, 19.972], [7.61, 6.58, 19.311], [5.096, 3.7, 19.092], [10.212, 9.165, 17.782], [5.83, 9.034, 17.341], [1.178, 2.059, 14.585], [9.096, 7.003, 17.03], [6.46, 2.339, 15.369], [5.121, 8.286, 19.054], [1.853, 1.025, 15.899], [3.624, 1.267, 15.917], [7.871, 3.828, 13.349], [5.68, 10.158, 11.461], [10.15, 4.749, 15.162], [8.054, 1.008, 16.024], [5.047, 10.017, 14.135], [8.794, 1.294, 17.722], [8.859, 5.236, 16.577], [0.994, 6.942, 15.955], [7.138, 5.086, 16.044]]}, "run_times": ["melt and quench of 2 cells with the learned potential PET-MAD, 64 runs (168 atoms): 2,078 to 5,121 s each on 4 vCPUs (AMD EPYC, Intel Xeon).", "r²SCAN relaxation, 128 runs (168 atoms): 101 to 669 s each on 16 vCPUs (AMD EPYC, Intel Xeon).", "HSE06 single point, 4 runs (168 atoms): 376 to 597 s each on 16 vCPUs (AMD EPYC)."]}